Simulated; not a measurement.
{"material": "amorphous Nb₀.₆Sc₀.₄O₂.₁ on 4H-SiC", "family": "amorphous insulators on GaN and silicon carbide", "design": {"channel": "4H-SiC", "host": "Nb", "guest": "Sc", "share": 0.4, "nitrogen": 0}, "what": "one periodic stack of amorphous Nb₀.₆Sc₀.₄O₂.₁ and 4H-SiC(0001), with two interfaces", "formula": "Nb18Sc12C120H24O75Si120", "method": "Quenched from the melt with the learned potential PET-MAD, and partly relaxed in r²SCAN with the channel's inner planes held. The barriers use this stack's line-up, HSE06 edges for the channel, and dielectric-dependent PBE0 edges for the vibrating glass. The channel is two mirrored halves, whose backs are capped with hydrogen and face each other across a gap.", "check_against_measurements": {"summary": "Barriers for holes were compared with 18 photoemission values from three groups, mostly of simple oxides on GaN. A change of insulator within one group's values was 0.63 eV off, against 1.03 eV for predicting no change, but among the metal oxides alone it was hardly better than predicting no change. Barriers for electrons failed the same check (1.6 eV off, no better than no change), and oxynitrides, the interface's own dipole and the other properties are unchecked.", "properties": {"barrier for holes": {"bar": "missed, with an error in a change of 0.63 eV, where 0.5 was allowed and predicting no change gives 1.03", "least_change_taken_as_resolved": "0.65 eV"}}, "failed": {"barrier for electrons": "an error in a change of 1.63 eV, against a bar of 0.50 and 1.60 for predicting no change"}}, "known_limit": "Against 12 measured cases on GaN and SiC, ten of this method's conduction edges were within about 0.8 eV, as often high as low. MgO's was about 3 eV too low, and that of an oxide of Al and Ti 1.5 eV too high. So a change in the barrier for electrons between insulators was no better than predicting none.", "caveats": ["By our own rule, a cell is partly crystallised if its cations' strongest Bragg peak is over half a perfect crystal's. Glassy ones have 0.15 to 0.4 of it, and some lie between.", "The hybrid's gaps of these glasses can miss those of real films by about 2 eV either way. Silica's is 9.9 eV against a measured 8.9 (Afanas'ev and Stesmans, 2000), and MgO's barriers on GaN are 2.3 eV for holes and 0.1 for electrons, against a measured 1.2 and 2.8 (Supardan and colleagues, 2019)."], "quench_ps": 13.8, "partly_crystallised": false, "strongest_bragg_peak_of_the_cations": 0.361, "barriers_ev": {"electrons": -0.62, "holes": 2.782}, "r2scan_gap_at_one_k_point_ev": 1.097, "largest_force_left_ev_angstrom": 0.078, "structure_from_learned_potential": {"lattice_angstrom": [[9.228, 5.328, 0.0], [-9.228, 5.328, 0.0], [0.0, 0.0, 46.754]], "sites_fractional": [["Si", 0.9997, 0.5002, 0.5857], ["Si", 0.1669, 0.8345, 0.5863], ["Si", 0.0015, 0.0022, 0.5863], ["Si", 0.1631, 0.3341, 0.5854], ["Si", 0.3339, 0.6722, 0.5865], ["Si", 0.33, 0.1703, 0.5869], ["Si", 0.4968, 0.5022, 0.5867], ["Si", 0.67, 0.8414, 0.587], ["Si", 0.4972, 0.0016, 0.5864], ["Si", 0.6646, 0.3397, 0.5875], ["Si", 0.8341, 0.6661, 0.5872], ["Si", 0.8321, 0.1715, 0.5851], ["C", 0.1667, 0.6691, 0.5727], ["C", 0.3311, 0.003, 0.5732], ["C", 0.1652, 0.1687, 0.5723], ["C", 0.3318, 0.5032, 0.5734], ["C", 0.5017, 0.8366, 0.5729], ["C", 0.4974, 0.3361, 0.5732], ["C", 0.6669, 0.6697, 0.5745], ["C", 0.8354, 0.0036, 0.5729], ["C", 0.6629, 0.1704, 0.5735], ["C", 0.8327, 0.501, 0.5727], ["C", 0.9995, 0.8334, 0.5733], ["C", 0.0, 0.336, 0.5715], ["Si", 0.1667, 0.6672, 0.5324], ["Si", 0.3328, 0.0006, 0.5326], ["Si", 0.1663, 0.1668, 0.5322], ["Si", 0.3331, 0.5007, 0.5326], ["Si", 0.5005, 0.8339, 0.5325], ["Si", 0.4995, 0.3336, 0.5327], ["Si", 0.6667, 0.6672, 0.533], ["Si", 0.8338, 0.0004, 0.5325], ["Si", 0.6656, 0.1676, 0.5328], ["Si", 0.833, 0.4999, 0.5325], ["Si", 0.9998, 0.833, 0.5326], ["Si", 0.0001, 0.3338, 0.5319], ["C", 0.1667, 0.5, 0.5189], ["C", 0.3333, 0.8333, 0.5189], ["C", 0.1667, 1.0, 0.5189], ["C", 0.3333, 0.3333, 0.5189], ["C", 0.5, 0.6667, 0.5189], ["C", 0.5, 0.1667, 0.5189], ["C", 0.6667, 0.5, 0.5189], ["C", 0.8333, 0.8333, 0.5189], ["C", 0.6667, 1.0, 0.5189], ["C", 0.8333, 0.3333, 0.5189], ["C", 0.0, 0.6667, 0.5189], ["C", 0.0, 0.1667, 0.5189], ["Si", 0.1667, 0.5, 0.4784], ["Si", 0.3333, 0.8333, 0.4784], ["Si", 0.1667, 1.0, 0.4784], ["Si", 0.3333, 0.3333, 0.4784], ["Si", 0.5, 0.6667, 0.4784], ["Si", 0.5, 0.1667, 0.4784], ["Si", 0.6667, 0.5, 0.4784], ["Si", 0.8333, 0.8333, 0.4784], ["Si", 0.6667, 1.0, 0.4784], ["Si", 0.8333, 0.3333, 0.4784], ["Si", 0.0, 0.6667, 0.4784], ["Si", 0.0, 0.1667, 0.4784], ["C", 0.1667, 0.6667, 0.4649], ["C", 0.3333, 0.0, 0.4649], ["C", 0.1667, 0.1667, 0.4649], ["C", 0.3333, 0.5, 0.4649], ["C", 0.5, 0.8333, 0.4649], ["C", 0.5, 0.3333, 0.4649], ["C", 0.6667, 0.6667, 0.4649], ["C", 0.8333, 0.0, 0.4649], ["C", 0.6667, 0.1667, 0.4649], ["C", 0.8333, 0.5, 0.4649], ["C", 0.0, 0.8333, 0.4649], ["C", 0.0, 0.3333, 0.4649], ["Si", 0.1667, 0.6667, 0.4246], ["Si", 0.3333, 0.0, 0.4246], ["Si", 0.1667, 0.1667, 0.4246], ["Si", 0.3333, 0.5, 0.4246], ["Si", 0.5, 0.8333, 0.4246], ["Si", 0.5, 0.3333, 0.4246], ["Si", 0.6667, 0.6667, 0.4246], ["Si", 0.8333, 0.0, 0.4246], ["Si", 0.6667, 0.1667, 0.4246], ["Si", 0.8333, 0.5, 0.4246], ["Si", 0.0, 0.8333, 0.4246], ["Si", 0.0, 0.3333, 0.4246], ["C", 1.0, 0.5, 0.4112], ["C", 0.1667, 0.8333, 0.4112], ["C", 0.0, 0.0, 0.4112], ["C", 0.1667, 0.3333, 0.4112], ["C", 0.3333, 0.6667, 0.4112], ["C", 0.3333, 0.1667, 0.4112], ["C", 0.5, 0.5, 0.4112], ["C", 0.6667, 0.8333, 0.4112], ["C", 0.5, 1.0, 0.4112], ["C", 0.6667, 0.3333, 0.4112], ["C", 0.8333, 0.6667, 0.4112], ["C", 0.8333, 0.1667, 0.4112], ["Si", 1.0, 0.5, 0.3707], ["Si", 0.1667, 0.8333, 0.3707], ["Si", 0.0, 0.0, 0.3707], ["Si", 0.1667, 0.3333, 0.3707], ["Si", 0.3333, 0.6667, 0.3707], ["Si", 0.3333, 0.1667, 0.3707], ["Si", 0.5, 0.5, 0.3707], ["Si", 0.6667, 0.8333, 0.3707], ["Si", 0.5, 1.0, 0.3707], ["Si", 0.6667, 0.3333, 0.3707], ["Si", 0.8333, 0.6667, 0.3707], ["Si", 0.8333, 0.1667, 0.3707], ["C", 0.1667, 0.6667, 0.3572], ["C", 0.3333, 0.0, 0.3572], ["C", 0.1667, 0.1667, 0.3572], ["C", 0.3333, 0.5, 0.3572], ["C", 0.5, 0.8333, 0.3572], ["C", 0.5, 0.3333, 0.3572], ["C", 0.6667, 0.6667, 0.3572], ["C", 0.8333, 0.0, 0.3572], ["C", 0.6667, 0.1667, 0.3572], ["C", 0.8333, 0.5, 0.3572], ["C", 0.0, 0.8333, 0.3572], ["C", 0.0, 0.3333, 0.3572], ["H", 0.1667, 0.6667, 0.3343], ["H", 0.3333, 0.0, 0.3343], ["H", 0.1667, 0.1667, 0.3343], ["H", 0.3333, 0.5, 0.3343], ["H", 0.5, 0.8333, 0.3343], ["H", 0.5, 0.3333, 0.3343], ["H", 0.6667, 0.6667, 0.3343], ["H", 0.8333, 0.0, 0.3343], ["H", 0.6667, 0.1667, 0.3343], ["H", 0.8333, 0.5, 0.3343], ["H", 0.0, 0.8333, 0.3343], ["H", 0.0, 0.3333, 0.3343], ["Si", 0.9992, 0.5018, 0.9995], ["Si", 0.1672, 0.8358, 0.9997], ["Si", 0.996, 0.0011, 0.9996], ["Si", 0.1673, 0.3367, 0.9989], ["Si", 0.3291, 0.6669, 0.9989], ["Si", 0.3318, 0.1686, 0.9985], ["Si", 0.5, 0.5027, 0.9987], ["Si", 0.6656, 0.8334, 0.0007], ["Si", 0.4988, 0.0032, 0.9989], ["Si", 0.6668, 0.3334, 0.9989], ["Si", 0.8313, 0.6667, 0.9986], ["Si", 0.8349, 0.1704, 0.001], ["C", 0.165, 0.6683, 0.0132], ["C", 0.3328, 0.0022, 0.0132], ["C", 0.1649, 0.1685, 0.0123], ["C", 0.3328, 0.5022, 0.013], ["C", 0.4973, 0.8342, 0.0122], ["C", 0.4998, 0.3349, 0.0123], ["C", 0.6661, 0.6673, 0.0134], ["C", 0.8314, 0.0014, 0.014], ["C", 0.6656, 0.1671, 0.0134], ["C", 0.8327, 0.5006, 0.013], ["C", 0.9993, 0.8348, 0.0125], ["C", 0.0019, 0.3369, 0.0135], ["Si", 0.1663, 0.6668, 0.0536], ["Si", 0.3333, 0.0005, 0.0535], ["Si", 0.1665, 0.1672, 0.0532], ["Si", 0.3332, 0.5004, 0.0533], ["Si", 0.4992, 0.8334, 0.0533], ["Si", 0.5001, 0.3337, 0.053], ["Si", 0.6665, 0.6663, 0.0536], ["Si", 0.8331, 0.0002, 0.054], ["Si", 0.6662, 0.1667, 0.0536], ["Si", 0.8331, 0.5001, 0.0534], ["Si", 0.9999, 0.8335, 0.0533], ["Si", 0.0007, 0.3343, 0.0537], ["C", 0.1667, 0.5, 0.0672], ["C", 0.3333, 0.8333, 0.0672], ["C", 0.1667, 1.0, 0.0672], ["C", 0.3333, 0.3333, 0.0672], ["C", 0.5, 0.6667, 0.0672], ["C", 0.5, 0.1667, 0.0672], ["C", 0.6667, 0.5, 0.0672], ["C", 0.8333, 0.8333, 0.0672], ["C", 0.6667, 1.0, 0.0672], ["C", 0.8333, 0.3333, 0.0672], ["C", 0.0, 0.6667, 0.0672], ["C", 0.0, 0.1667, 0.0672], ["Si", 0.1667, 0.5, 0.1077], ["Si", 0.3333, 0.8333, 0.1077], ["Si", 0.1667, 1.0, 0.1077], ["Si", 0.3333, 0.3333, 0.1077], ["Si", 0.5, 0.6667, 0.1077], ["Si", 0.5, 0.1667, 0.1077], ["Si", 0.6667, 0.5, 0.1077], ["Si", 0.8333, 0.8333, 0.1077], ["Si", 0.6667, 1.0, 0.1077], ["Si", 0.8333, 0.3333, 0.1077], ["Si", 0.0, 0.6667, 0.1077], ["Si", 0.0, 0.1667, 0.1077], ["C", 0.1667, 0.6667, 0.1212], ["C", 0.3333, 0.0, 0.1212], ["C", 0.1667, 0.1667, 0.1212], ["C", 0.3333, 0.5, 0.1212], ["C", 0.5, 0.8333, 0.1212], ["C", 0.5, 0.3333, 0.1212], ["C", 0.6667, 0.6667, 0.1212], ["C", 0.8333, 0.0, 0.1212], ["C", 0.6667, 0.1667, 0.1212], ["C", 0.8333, 0.5, 0.1212], ["C", 0.0, 0.8333, 0.1212], ["C", 0.0, 0.3333, 0.1212], ["Si", 0.1667, 0.6667, 0.1616], ["Si", 0.3333, 0.0, 0.1616], ["Si", 0.1667, 0.1667, 0.1616], ["Si", 0.3333, 0.5, 0.1616], ["Si", 0.5, 0.8333, 0.1616], ["Si", 0.5, 0.3333, 0.1616], ["Si", 0.6667, 0.6667, 0.1616], ["Si", 0.8333, 0.0, 0.1616], ["Si", 0.6667, 0.1667, 0.1616], ["Si", 0.8333, 0.5, 0.1616], ["Si", 0.0, 0.8333, 0.1616], ["Si", 0.0, 0.3333, 0.1616], ["C", 1.0, 0.5, 0.1749], ["C", 0.1667, 0.8333, 0.1749], ["C", 0.0, 0.0, 0.1749], ["C", 0.1667, 0.3333, 0.1749], ["C", 0.3333, 0.6667, 0.1749], ["C", 0.3333, 0.1667, 0.1749], ["C", 0.5, 0.5, 0.1749], ["C", 0.6667, 0.8333, 0.1749], ["C", 0.5, 1.0, 0.1749], ["C", 0.6667, 0.3333, 0.1749], ["C", 0.8333, 0.6667, 0.1749], ["C", 0.8333, 0.1667, 0.1749], ["Si", 1.0, 0.5, 0.2154], ["Si", 0.1667, 0.8333, 0.2154], ["Si", 0.0, 0.0, 0.2154], ["Si", 0.1667, 0.3333, 0.2154], ["Si", 0.3333, 0.6667, 0.2154], ["Si", 0.3333, 0.1667, 0.2154], ["Si", 0.5, 0.5, 0.2154], ["Si", 0.6667, 0.8333, 0.2154], ["Si", 0.5, 1.0, 0.2154], ["Si", 0.6667, 0.3333, 0.2154], ["Si", 0.8333, 0.6667, 0.2154], ["Si", 0.8333, 0.1667, 0.2154], ["C", 0.1667, 0.6667, 0.2289], ["C", 0.3333, 0.0, 0.2289], ["C", 0.1667, 0.1667, 0.2289], ["C", 0.3333, 0.5, 0.2289], ["C", 0.5, 0.8333, 0.2289], ["C", 0.5, 0.3333, 0.2289], ["C", 0.6667, 0.6667, 0.2289], ["C", 0.8333, 0.0, 0.2289], ["C", 0.6667, 0.1667, 0.2289], ["C", 0.8333, 0.5, 0.2289], ["C", 0.0, 0.8333, 0.2289], ["C", 0.0, 0.3333, 0.2289], ["H", 0.1667, 0.6667, 0.2518], ["H", 0.3333, 0.0, 0.2518], ["H", 0.1667, 0.1667, 0.2518], ["H", 0.3333, 0.5, 0.2518], ["H", 0.5, 0.8333, 0.2518], ["H", 0.5, 0.3333, 0.2518], ["H", 0.6667, 0.6667, 0.2518], ["H", 0.8333, 0.0, 0.2518], ["H", 0.6667, 0.1667, 0.2518], ["H", 0.8333, 0.5, 0.2518], ["H", 0.0, 0.8333, 0.2518], ["H", 0.0, 0.3333, 0.2518], ["O", 0.0521, 0.5709, 0.8624], ["Sc", 0.3132, 0.345, 0.649], ["O", 0.2969, 0.3969, 0.7417], ["O", 0.1818, 0.8374, 0.9643], ["Nb", 0.3543, 0.8356, 0.6494], ["O", 0.1875, 0.8801, 0.7547], ["Nb", 0.1501, 0.9928, 0.6497], ["Sc", 0.6814, 0.1561, 0.9379], ["O", 0.6765, 0.8121, 0.7648], ["O", 0.5236, 0.1576, 0.9122], ["O", 0.0041, 0.2968, 0.7181], ["Sc", 0.9838, 0.3037, 0.6454], ["O", 0.7969, 0.6792, 0.7235], ["O", 0.0023, 0.982, 0.9113], ["O", 0.8451, 0.1833, 0.9662], ["O", 0.8343, 0.6521, 0.6223], ["Nb", 0.8198, 0.9075, 0.9366], ["Nb", 0.3323, 0.8425, 0.7448], ["Nb", 0.6546, 0.5083, 0.6492], ["Sc", 0.759, 0.4663, 0.7167], ["O", 0.6585, 0.3675, 0.6222], ["O", 0.478, 0.678, 0.9118], ["O", 0.6754, 0.8354, 0.9657], ["O", 0.426, 0.4368, 0.7994], ["Sc", 0.8134, 0.5038, 0.937], ["O", 0.2099, 0.2447, 0.8449], ["Nb", 0.3913, 0.4213, 0.8383], ["Nb", 0.4072, 0.3382, 0.7611], ["O", 0.7692, 0.0293, 0.9205], ["O", 0.2073, 0.4051, 0.6797], ["Nb", 0.1022, 0.1175, 0.8856], ["O", 0.9975, 0.6552, 0.918], ["O", 0.0226, 0.8337, 0.6685], ["Sc", 0.1696, 0.2477, 0.7106], ["Nb", 0.8278, 0.8472, 0.7366], ["O", 0.584, 0.4012, 0.7444], ["O", 0.1586, 0.3321, 0.6207], ["O", 0.3121, 0.6591, 0.9636], ["O", 0.0636, 0.2622, 0.8971], ["O", 0.8263, 0.6602, 0.9641], ["O", 0.8425, 0.0962, 0.6695], ["O", 0.325, 0.1592, 0.964], ["O", 0.7833, 0.0407, 0.8123], ["O", 0.9506, 0.87, 0.7712], ["Sc", 0.9952, 0.6342, 0.6513], ["O", 0.6772, 0.3292, 0.964], ["O", 0.9701, 0.4408, 0.6732], ["O", 0.2918, 0.8462, 0.9135], ["O", 0.0693, 0.1438, 0.7886], ["O", 0.3331, 0.001, 0.6663], ["Nb", 0.1323, 0.0287, 0.7621], ["O", 0.7388, 0.0985, 0.7528], ["O", 0.6512, 0.4659, 0.9056], ["O", 0.9741, 0.9955, 0.9649], ["O", 0.1942, 0.6937, 0.6716], ["O", 0.6851, 0.867, 0.6221], ["O", 0.8377, 0.3351, 0.919], ["O", 0.0157, 0.996, 0.6214], ["Nb", 0.5862, 0.6137, 0.895], ["O", 0.5618, 0.5948, 0.8549], ["Sc", 0.7907, 0.1485, 0.7093], ["O", 0.6684, 0.2471, 0.7043], ["O", 0.2882, 0.522, 0.8493], ["O", 0.491, 0.508, 0.9642], ["O", 0.4886, 0.497, 0.6223], ["O", 0.169, 0.8314, 0.6223], ["Sc", 0.3456, 0.5124, 0.9396], ["O", 0.9735, 0.0146, 0.8531], ["O", 0.5197, 0.8595, 0.67], ["O", 0.1685, 0.3481, 0.9635], ["O", 0.498, 0.3645, 0.672], ["O", 0.2786, 0.1267, 0.8983], ["Nb", 0.4803, 0.288, 0.8935], ["O", 0.8356, 0.1851, 0.619], ["O", 0.4773, 0.9822, 0.6209], ["O", 0.6764, 0.6987, 0.6646], ["O", 0.3079, 0.1711, 0.7279], ["O", 0.7654, 0.755, 0.9087], ["O", 0.9635, 0.5234, 0.7255], ["O", 0.4993, 0.0157, 0.9636], ["Nb", 0.7036, 0.8859, 0.6627], ["O", 0.2609, 0.6618, 0.7274], ["O", 0.9983, 0.3072, 0.8396], ["O", 0.1665, 0.5186, 0.914], ["Nb", 0.1652, 0.6908, 0.9337], ["O", 0.7434, 0.9158, 0.7087], ["O", 0.0025, 0.5047, 0.9638], ["Nb", 0.0969, 0.4988, 0.7046], ["Nb", 0.1149, 0.4573, 0.8706], ["O", 0.3149, 0.1553, 0.7814], ["O", 0.7981, 0.5334, 0.6747], ["Nb", 0.6616, 0.9641, 0.78], ["O", 0.0237, 0.0358, 0.729], ["O", 0.0032, 0.4968, 0.6206], ["O", 0.4364, 0.9805, 0.7192], ["O", 0.3954, 0.4115, 0.9021], ["O", 0.3129, 0.1735, 0.6218], ["O", 0.1895, 0.1542, 0.6728], ["O", 0.4852, 0.3106, 0.8541], ["Nb", 0.9905, 0.1442, 0.8242], ["Sc", 0.9994, 0.3282, 0.9371], ["O", 0.4568, 0.8863, 0.7782], ["Sc", 0.4487, 0.1588, 0.6977], ["Sc", 0.3382, 0.0226, 0.9379], ["O", 0.3366, 0.6915, 0.6215]]}, "structure_after_r2scan": {"lattice_angstrom": [[9.228, 5.328, 0.0], [-9.228, 5.328, 0.0], [0.0, 0.0, 46.754]], "sites_fractional": [["Si", 0.9997, 0.4984, 0.5855], ["Si", 0.1677, 0.8327, 0.5862], ["Si", 0.0021, 0.0001, 0.5863], ["Si", 0.1637, 0.332, 0.5857], ["Si", 0.3344, 0.6704, 0.5863], ["Si", 0.331, 0.1682, 0.5868], ["Si", 0.498, 0.5003, 0.5866], ["Si", 0.6703, 0.8388, 0.5867], ["Si", 0.4983, 0.9999, 0.5861], ["Si", 0.6654, 0.3371, 0.5867], ["Si", 0.8348, 0.6641, 0.587], ["Si", 0.8308, 0.1685, 0.5847], ["C", 0.1671, 0.6673, 0.5728], ["C", 0.3319, 0.0012, 0.5732], ["C", 0.1658, 0.1672, 0.5725], ["C", 0.3324, 0.5014, 0.5737], ["C", 0.5022, 0.8348, 0.5728], ["C", 0.4979, 0.3343, 0.5731], ["C", 0.6674, 0.6679, 0.5745], ["C", 0.8358, 0.0017, 0.5729], ["C", 0.6628, 0.1683, 0.573], ["C", 0.8334, 0.4995, 0.5725], ["C", 0.0001, 0.8319, 0.5735], ["C", 0.0001, 0.3337, 0.5718], ["Si", 0.1667, 0.6669, 0.5323], ["Si", 0.3329, 0.0003, 0.5325], ["Si", 0.1663, 0.1666, 0.5323], ["Si", 0.3331, 0.5003, 0.5326], ["Si", 0.5006, 0.8335, 0.5324], ["Si", 0.4994, 0.3332, 0.5326], ["Si", 0.6668, 0.6668, 0.5329], ["Si", 0.834, 0.0001, 0.5324], ["Si", 0.6655, 0.1671, 0.5325], ["Si", 0.8332, 0.4997, 0.5323], ["Si", 1.0, 0.8327, 0.5326], ["Si", 0.0002, 0.3334, 0.5319], ["C", 0.1667, 0.5, 0.5189], ["C", 0.3333, 0.8333, 0.5189], ["C", 0.1667, 1.0, 0.5189], ["C", 0.3333, 0.3333, 0.5189], ["C", 0.5, 0.6667, 0.5189], ["C", 0.5, 0.1667, 0.5189], ["C", 0.6667, 0.5, 0.5189], ["C", 0.8333, 0.8333, 0.5189], ["C", 0.6667, 1.0, 0.5189], ["C", 0.8333, 0.3333, 0.5189], ["C", 0.0, 0.6667, 0.5189], ["C", 0.0, 0.1667, 0.5189], ["Si", 0.1667, 0.5, 0.4784], ["Si", 0.3333, 0.8333, 0.4784], ["Si", 0.1667, 1.0, 0.4784], ["Si", 0.3333, 0.3333, 0.4784], ["Si", 0.5, 0.6667, 0.4784], ["Si", 0.5, 0.1667, 0.4784], ["Si", 0.6667, 0.5, 0.4784], ["Si", 0.8333, 0.8333, 0.4784], ["Si", 0.6667, 1.0, 0.4784], ["Si", 0.8333, 0.3333, 0.4784], ["Si", 0.0, 0.6667, 0.4784], ["Si", 0.0, 0.1667, 0.4784], ["C", 0.1667, 0.6667, 0.4649], ["C", 0.3333, 0.0, 0.4649], ["C", 0.1667, 0.1667, 0.4649], ["C", 0.3333, 0.5, 0.4649], ["C", 0.5, 0.8333, 0.4649], ["C", 0.5, 0.3333, 0.4649], ["C", 0.6667, 0.6667, 0.4649], ["C", 0.8333, 0.0, 0.4649], ["C", 0.6667, 0.1667, 0.4649], ["C", 0.8333, 0.5, 0.4649], ["C", 0.0, 0.8333, 0.4649], ["C", 0.0, 0.3333, 0.4649], ["Si", 0.1667, 0.6667, 0.4246], ["Si", 0.3333, 0.0, 0.4246], ["Si", 0.1667, 0.1667, 0.4246], ["Si", 0.3333, 0.5, 0.4246], ["Si", 0.5, 0.8333, 0.4246], ["Si", 0.5, 0.3333, 0.4246], ["Si", 0.6667, 0.6667, 0.4246], ["Si", 0.8333, 0.0, 0.4246], ["Si", 0.6667, 0.1667, 0.4246], ["Si", 0.8333, 0.5, 0.4246], ["Si", 0.0, 0.8333, 0.4246], ["Si", 0.0, 0.3333, 0.4246], ["C", 1.0, 0.5, 0.4112], ["C", 0.1667, 0.8333, 0.4112], ["C", 0.0, 0.0, 0.4112], ["C", 0.1667, 0.3333, 0.4112], ["C", 0.3333, 0.6667, 0.4112], ["C", 0.3333, 0.1667, 0.4112], ["C", 0.5, 0.5, 0.4112], ["C", 0.6667, 0.8333, 0.4112], ["C", 0.5, 1.0, 0.4112], ["C", 0.6667, 0.3333, 0.4112], ["C", 0.8333, 0.6667, 0.4112], ["C", 0.8333, 0.1667, 0.4112], ["Si", 1.0, 0.5, 0.3707], ["Si", 0.1667, 0.8333, 0.3707], ["Si", 0.0, 0.0, 0.3707], ["Si", 0.1667, 0.3333, 0.3707], ["Si", 0.3333, 0.6667, 0.3707], ["Si", 0.3333, 0.1667, 0.3707], ["Si", 0.5, 0.5, 0.3707], ["Si", 0.6667, 0.8333, 0.3707], ["Si", 0.5, 1.0, 0.3707], ["Si", 0.6667, 0.3333, 0.3707], ["Si", 0.8333, 0.6667, 0.3707], ["Si", 0.8333, 0.1667, 0.3707], ["C", 0.1667, 0.6667, 0.3572], ["C", 0.3333, 0.0, 0.3572], ["C", 0.1667, 0.1667, 0.3572], ["C", 0.3333, 0.5, 0.3572], ["C", 0.5, 0.8333, 0.3572], ["C", 0.5, 0.3333, 0.3572], ["C", 0.6667, 0.6667, 0.3572], ["C", 0.8333, 0.0, 0.3572], ["C", 0.6667, 0.1667, 0.3572], ["C", 0.8333, 0.5, 0.3572], ["C", 0.0, 0.8333, 0.3572], ["C", 0.0, 0.3333, 0.3572], ["H", 0.1667, 0.6667, 0.3343], ["H", 0.3333, 0.0, 0.3343], ["H", 0.1667, 0.1667, 0.3343], ["H", 0.3333, 0.5, 0.3343], ["H", 0.5, 0.8333, 0.3343], ["H", 0.5, 0.3333, 0.3343], ["H", 0.6667, 0.6667, 0.3343], ["H", 0.8333, 0.0, 0.3343], ["H", 0.6667, 0.1667, 0.3343], ["H", 0.8333, 0.5, 0.3343], ["H", 0.0, 0.8333, 0.3343], ["H", 0.0, 0.3333, 0.3343], ["Si", 0.0001, 0.4987, 0.9998], ["Si", 0.1679, 0.8322, 0.0], ["Si", 0.997, 0.9983, 0.0004], ["Si", 0.1678, 0.3332, 0.9997], ["Si", 0.3303, 0.6634, 0.9993], ["Si", 0.3323, 0.165, 0.9988], ["Si", 0.5011, 0.4995, 0.9994], ["Si", 0.6662, 0.8308, 0.0012], ["Si", 0.4998, 0.0001, 0.9997], ["Si", 0.6673, 0.3302, 0.9992], ["Si", 0.8322, 0.6645, 0.9987], ["Si", 0.8356, 0.1676, 0.0019], ["C", 0.1659, 0.6654, 0.0132], ["C", 0.3332, 0.9992, 0.0133], ["C", 0.1657, 0.1656, 0.0126], ["C", 0.3338, 0.4995, 0.0132], ["C", 0.498, 0.8313, 0.0124], ["C", 0.5003, 0.3317, 0.0123], ["C", 0.6671, 0.665, 0.0135], ["C", 0.8321, 0.9988, 0.0143], ["C", 0.6664, 0.1648, 0.0137], ["C", 0.8333, 0.4985, 0.0128], ["C", 0.0002, 0.8321, 0.0125], ["C", 0.0027, 0.3346, 0.0138], ["Si", 0.1664, 0.6662, 0.0537], ["Si", 0.3333, 1.0, 0.0536], ["Si", 0.1666, 0.1665, 0.0534], ["Si", 0.3333, 0.4999, 0.0536], ["Si", 0.4992, 0.8327, 0.0535], ["Si", 0.5001, 0.333, 0.0532], ["Si", 0.6668, 0.6659, 0.0537], ["Si", 0.833, 0.9996, 0.0542], ["Si", 0.6662, 0.1663, 0.0539], ["Si", 0.8332, 0.4997, 0.0534], ["Si", 1.0, 0.8329, 0.0534], ["Si", 0.0008, 0.334, 0.054], ["C", 0.1667, 0.5, 0.0672], ["C", 0.3333, 0.8333, 0.0672], ["C", 0.1667, 1.0, 0.0672], ["C", 0.3333, 0.3333, 0.0672], ["C", 0.5, 0.6667, 0.0672], ["C", 0.5, 0.1667, 0.0672], ["C", 0.6667, 0.5, 0.0672], ["C", 0.8333, 0.8333, 0.0672], ["C", 0.6667, 1.0, 0.0672], ["C", 0.8333, 0.3333, 0.0672], ["C", 0.0, 0.6667, 0.0672], ["C", 0.0, 0.1667, 0.0672], ["Si", 0.1667, 0.5, 0.1077], ["Si", 0.3333, 0.8333, 0.1077], ["Si", 0.1667, 1.0, 0.1077], ["Si", 0.3333, 0.3333, 0.1077], ["Si", 0.5, 0.6667, 0.1077], ["Si", 0.5, 0.1667, 0.1077], ["Si", 0.6667, 0.5, 0.1077], ["Si", 0.8333, 0.8333, 0.1077], ["Si", 0.6667, 1.0, 0.1077], ["Si", 0.8333, 0.3333, 0.1077], ["Si", 0.0, 0.6667, 0.1077], ["Si", 0.0, 0.1667, 0.1077], ["C", 0.1667, 0.6667, 0.1212], ["C", 0.3333, 0.0, 0.1212], ["C", 0.1667, 0.1667, 0.1212], ["C", 0.3333, 0.5, 0.1212], ["C", 0.5, 0.8333, 0.1212], ["C", 0.5, 0.3333, 0.1212], ["C", 0.6667, 0.6667, 0.1212], ["C", 0.8333, 0.0, 0.1212], ["C", 0.6667, 0.1667, 0.1212], ["C", 0.8333, 0.5, 0.1212], ["C", 0.0, 0.8333, 0.1212], ["C", 0.0, 0.3333, 0.1212], ["Si", 0.1667, 0.6667, 0.1616], ["Si", 0.3333, 0.0, 0.1616], ["Si", 0.1667, 0.1667, 0.1616], ["Si", 0.3333, 0.5, 0.1616], ["Si", 0.5, 0.8333, 0.1616], ["Si", 0.5, 0.3333, 0.1616], ["Si", 0.6667, 0.6667, 0.1616], ["Si", 0.8333, 0.0, 0.1616], ["Si", 0.6667, 0.1667, 0.1616], ["Si", 0.8333, 0.5, 0.1616], ["Si", 0.0, 0.8333, 0.1616], ["Si", 0.0, 0.3333, 0.1616], ["C", 1.0, 0.5, 0.1749], ["C", 0.1667, 0.8333, 0.1749], ["C", 0.0, 0.0, 0.1749], ["C", 0.1667, 0.3333, 0.1749], ["C", 0.3333, 0.6667, 0.1749], ["C", 0.3333, 0.1667, 0.1749], ["C", 0.5, 0.5, 0.1749], ["C", 0.6667, 0.8333, 0.1749], ["C", 0.5, 1.0, 0.1749], ["C", 0.6667, 0.3333, 0.1749], ["C", 0.8333, 0.6667, 0.1749], ["C", 0.8333, 0.1667, 0.1749], ["Si", 1.0, 0.5, 0.2154], ["Si", 0.1667, 0.8333, 0.2154], ["Si", 0.0, 0.0, 0.2154], ["Si", 0.1667, 0.3333, 0.2154], ["Si", 0.3333, 0.6667, 0.2154], ["Si", 0.3333, 0.1667, 0.2154], ["Si", 0.5, 0.5, 0.2154], ["Si", 0.6667, 0.8333, 0.2154], ["Si", 0.5, 1.0, 0.2154], ["Si", 0.6667, 0.3333, 0.2154], ["Si", 0.8333, 0.6667, 0.2154], ["Si", 0.8333, 0.1667, 0.2154], ["C", 0.1667, 0.6667, 0.2289], ["C", 0.3333, 0.0, 0.2289], ["C", 0.1667, 0.1667, 0.2289], ["C", 0.3333, 0.5, 0.2289], ["C", 0.5, 0.8333, 0.2289], ["C", 0.5, 0.3333, 0.2289], ["C", 0.6667, 0.6667, 0.2289], ["C", 0.8333, 0.0, 0.2289], ["C", 0.6667, 0.1667, 0.2289], ["C", 0.8333, 0.5, 0.2289], ["C", 0.0, 0.8333, 0.2289], ["C", 0.0, 0.3333, 0.2289], ["H", 0.1667, 0.6667, 0.2518], ["H", 0.3333, 0.0, 0.2518], ["H", 0.1667, 0.1667, 0.2518], ["H", 0.3333, 0.5, 0.2518], ["H", 0.5, 0.8333, 0.2518], ["H", 0.5, 0.3333, 0.2518], ["H", 0.6667, 0.6667, 0.2518], ["H", 0.8333, 0.0, 0.2518], ["H", 0.6667, 0.1667, 0.2518], ["H", 0.8333, 0.5, 0.2518], ["H", 0.0, 0.8333, 0.2518], ["H", 0.0, 0.3333, 0.2518], ["O", 0.0563, 0.5461, 0.8626], ["Sc", 0.3197, 0.3423, 0.6487], ["O", 0.311, 0.3831, 0.744], ["O", 0.1829, 0.8297, 0.9644], ["Nb", 0.3617, 0.8358, 0.6489], ["O", 0.2071, 0.8728, 0.7535], ["Nb", 0.1537, 0.9906, 0.6492], ["Sc", 0.6846, 0.1465, 0.939], ["O", 0.698, 0.8015, 0.7638], ["O", 0.5276, 0.1459, 0.9132], ["O", 0.0226, 0.2914, 0.7164], ["Sc", 0.9775, 0.2943, 0.6439], ["O", 0.8178, 0.6735, 0.7218], ["O", 0.0114, 0.9638, 0.9131], ["O", 0.8467, 0.1792, 0.9671], ["O", 0.8359, 0.6488, 0.6223], ["Nb", 0.8226, 0.8954, 0.938], ["Nb", 0.3525, 0.8369, 0.7437], ["Nb", 0.6607, 0.5014, 0.6485], ["Sc", 0.7808, 0.46, 0.7162], ["O", 0.6614, 0.3617, 0.6217], ["O", 0.4806, 0.6649, 0.9115], ["O", 0.6759, 0.8318, 0.966], ["O", 0.4427, 0.4181, 0.7998], ["Sc", 0.8199, 0.4971, 0.9382], ["O", 0.22, 0.2266, 0.8454], ["Nb", 0.4024, 0.4027, 0.8386], ["Nb", 0.4284, 0.3272, 0.7613], ["O", 0.7828, 0.0244, 0.9215], ["O", 0.2386, 0.4163, 0.6821], ["Nb", 0.1055, 0.0973, 0.8871], ["O", 0.0028, 0.6456, 0.9179], ["O", 0.029, 0.8313, 0.6686], ["Sc", 0.1893, 0.2478, 0.711], ["Nb", 0.847, 0.8401, 0.735], ["O", 0.6055, 0.3931, 0.7442], ["O", 0.1588, 0.3279, 0.6213], ["O", 0.314, 0.6512, 0.9638], ["O", 0.0677, 0.2441, 0.8979], ["O", 0.8289, 0.6598, 0.9639], ["O", 0.8476, 0.0898, 0.6687], ["O", 0.3262, 0.1531, 0.9641], ["O", 0.799, 0.0236, 0.8117], ["O", 0.9694, 0.8579, 0.7693], ["Sc", 0.0026, 0.6307, 0.6511], ["O", 0.6792, 0.3235, 0.9643], ["O", 0.9858, 0.4378, 0.6725], ["O", 0.2985, 0.8362, 0.9145], ["O", 0.0883, 0.1246, 0.7894], ["O", 0.3374, 0.9972, 0.6664], ["Nb", 0.1492, 0.0199, 0.7613], ["O", 0.7641, 0.0871, 0.7524], ["O", 0.6589, 0.457, 0.9062], ["O", 0.9759, 0.9917, 0.9654], ["O", 0.2024, 0.692, 0.6718], ["O", 0.6858, 0.861, 0.622], ["O", 0.8409, 0.3251, 0.9198], ["O", 0.0173, 0.9935, 0.6215], ["Nb", 0.5909, 0.6018, 0.8953], ["O", 0.5669, 0.5763, 0.8551], ["Sc", 0.8094, 0.144, 0.709], ["O", 0.6876, 0.2425, 0.7038], ["O", 0.296, 0.502, 0.8497], ["O", 0.4949, 0.5029, 0.9647], ["O", 0.4928, 0.4936, 0.6224], ["O", 0.1724, 0.8296, 0.6225], ["Sc", 0.3481, 0.5017, 0.9406], ["O", 0.9809, 0.9957, 0.8539], ["O", 0.5252, 0.8556, 0.6698], ["O", 0.1699, 0.342, 0.9642], ["O", 0.5046, 0.3584, 0.6714], ["O", 0.2857, 0.1168, 0.899], ["Nb", 0.4893, 0.2774, 0.8948], ["O", 0.8261, 0.178, 0.6187], ["O", 0.4814, 0.9819, 0.6208], ["O", 0.681, 0.6915, 0.6646], ["O", 0.3278, 0.166, 0.7267], ["O", 0.7674, 0.7458, 0.9088], ["O", 0.984, 0.5166, 0.7253], ["O", 0.5015, 0.0101, 0.9643], ["Nb", 0.7083, 0.8778, 0.6622], ["O", 0.2816, 0.6577, 0.726], ["O", 0.008, 0.2854, 0.8402], ["O", 0.1699, 0.5047, 0.9143], ["Nb", 0.1693, 0.6806, 0.9342], ["O", 0.7596, 0.9075, 0.7074], ["O", 0.0044, 0.4993, 0.964], ["Nb", 0.1191, 0.4989, 0.7029], ["Nb", 0.125, 0.4385, 0.8714], ["O", 0.3361, 0.1411, 0.7798], ["O", 0.8054, 0.5236, 0.6736], ["Nb", 0.6812, 0.9517, 0.7793], ["O", 0.0424, 0.0319, 0.7286], ["O", 0.0022, 0.4925, 0.6203], ["O", 0.4576, 0.9774, 0.7185], ["O", 0.4033, 0.3988, 0.9038], ["O", 0.3159, 0.1693, 0.6218], ["O", 0.1901, 0.1516, 0.6721], ["O", 0.4941, 0.2953, 0.8551], ["Nb", 0.0047, 0.1259, 0.8249], ["Sc", 0.001, 0.3148, 0.9377], ["O", 0.4769, 0.8763, 0.7766], ["Sc", 0.4668, 0.1545, 0.6973], ["Sc", 0.3381, 0.0123, 0.9393], ["O", 0.3381, 0.6892, 0.6215]]}, "definitions": "The barrier for holes is the channel's valence edge less the insulator's, and that for electrons is the insulator's conduction edge less the channel's. By our own rule, the glass's valence edge passes over one filled level for every 20 anions, which in oxides usually puts it 0.2 to 0.7 eV under the highest, and with nitrogen can put it further. Its conduction edge passes over up to as many empty levels that are spread over fewer than ten atoms.", "run_times": ["r²SCAN and HSE06 on the channel's crystal (8 atoms): 8 s on 16 vCPUs (Intel Xeon).", "melt, quench and vibrations of the glass with PET-MAD, 6 runs (99 atoms): 2,027 to 2,210 s each on 4 vCPUs (AMD EPYC).", "r²SCAN relaxation of the glass in the DFT code, 6 runs (99 atoms): 274 to 519 s each on 16 vCPUs (AMD EPYC, Intel Xeon).", "levels of the glass in the DFT code, once with HSE06 and twice with dielectric-dependent PBE0, 6 runs (99 atoms): 221 to 609 s each on 16 vCPUs (AMD EPYC, Intel Xeon).", "melt and quench of the insulator on the channel with PET-MAD, 10 runs (273 atoms): 717 to 2,547 s each on 16 vCPUs (AMD EPYC, Intel Xeon).", "r²SCAN relaxation of the stack in the DFT code, 10 runs (369 atoms): 213 to 732 s each on 16 vCPUs (AMD EPYC, Intel Xeon)."]}